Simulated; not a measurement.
{"formula": "BaAg6F12", "space_group": "R-3m", "property": "electric field gradients and quadrupole couplings", "method": {"name": "r²SCAN", "program": "dft", "known_error": "In our tests on 74 crystals, none a known magnet or with a U, 83 quadrupole couplings lay typically 10% from the measured ones, but small ones can be far off, and in four salts with nearly degenerate d orbitals Fe's Mössbauer splittings were mostly 1.6 to 3 times too large."}, "notes": ["The gradients are for atoms at rest. Vzz is the tensor's principal value of largest size. A coupling is the size of eQVzz/h, for the isotope's tabulated quadrupole moment Q (Stone, IAEA, INDC(NDS)-0833, 2021). A site's number counts its element's sites in the structure's order.", "The remaining notes are on the crystal's structure and ground state.", "r²SCAN can choose the wrong magnetic order, or give one to a crystal that really has none."], "caution": "Some of these results are doubtful; see the notes after them.", "structure": {"cell": {"a": 11.187, "c": 7.666}, "sites": [["Ag", "18h", 0.1249, 0.8751, 0.6556], ["Ba", "3a", 0, 0, 0], ["F", "18f", 0.2468, 0, 0], ["F", "18h", 0.0824, 0.9176, 0.3244]], "relaxed_in": "r²SCAN", "starting_structure": "a calculated one from the Alexandria database"}, "values": {"sites": {"Ag": {"Vzz_1e21_V_per_m2": 4.42, "asymmetry": 0.87}, "Ba": {"Vzz_1e21_V_per_m2": 9.48, "asymmetry": 0.01, "Vzz_axis": "along c", "isotope": "137Ba", "quadrupole_coupling_size_MHz": 54.1, "highest_NQR_line_MHz": 27.0}, "F1": {"Vzz_1e21_V_per_m2": 11.2, "asymmetry": 0.38}, "F2": {"Vzz_1e21_V_per_m2": 17.5, "asymmetry": 0.27}}}, "ground_state": {"method": "r²SCAN", "program": "dft", "energy_above_hull_meV_per_atom": 16, "magnetic_order": "antiferromagnetic"}, "notes_on_the_results": {"notes": ["The gradients are those of the magnetic state, whose order, uneven filling of the orbitals or slight distortion can give a site a gradient or an asymmetry that the structure's symmetry forbids. Where it makes a site's atoms differ, the largest is given. Vzz runs from +3.90 to +4.42 at Ag. An NQR line leaves out the hyperfine field of that order, which would split it.", "Where the asymmetry is near 1, Vzz's sign and axis say little.", "The remaining notes are on the crystal's structure and ground state.", "In r²SCAN, a gap as narrow as this crystal's is often half the real one, or less."]}, "run_times": {"this_property": ["r²SCAN single point with electric field gradients (19 atoms, 175 k-points, spin-polarised): 96 s on 16 vCPUs (AMD EPYC)."]}}